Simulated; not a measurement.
{"formula": "MnIr2Zn", "space_group": "Fm-3m", "property": "magnetic moments under pressure", "method": {"name": "r²SCAN, from cells of slightly less and more volume with the shape and atoms relaxed, at 0 K", "program": "dft", "known_error": "In our tests of r²SCAN on three strongly magnetic metals, the net moment's fall with pressure was within 12% of the measured one in two of them, but three times too small in YFe₂, and in 29 crystals whose d ln m/d ln V was 1 or more, another meta-GGA found no magnetic order in half, and typically differed by a factor of two in the rest."}, "notes": ["The values leave out spin–orbit coupling.", "The remaining notes are on the crystal's structure and ground state.", "r²SCAN can give a metal moments that are too large, or that the real one lacks, and can choose the wrong order."], "structure": {"cell": {"a": 6.011}, "sites": [["Mn", "4a", 0, 0, 0], ["Ir", "8c", 0.25, 0.25, 0.25], ["Zn", "4b", 0.5, 0.5, 0.5]], "relaxed_in": "r²SCAN", "starting_structure": "a calculated one from the Materials Project"}, "values": {"log_moment_slope_with_log_volume": 0.77, "hydrostatic_bulk_modulus_GPa": 231}, "ground_state": {"method": "r²SCAN", "program": "dft", "energy_above_hull_meV_per_atom": 15, "magnetic_order": "antiferromagnetic"}, "notes_on_the_results": {"notes": ["With 2% less and more volume (steps of 0.02 in ln V), and the shape and atoms relaxed, in the same magnetic order, the pressure changes by +4.87 and −4.39 GPa, which is a bulk modulus of 231 GPa.", "The integral of the spin density's size, which is 1.05 μB per atom, changes by −1.53% when squeezed and by +1.53% when stretched, so d ln m/d ln V is 0.77."]}, "run_times": {"this_property": ["r²SCAN relaxation in a fixed cell, 5 runs (8 atoms, 864 k-points, spin-polarised): from 5 s (1 step) to 20 s (3 steps) on 16 vCPUs, summing to 64 s."]}}